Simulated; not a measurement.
{"formula": "ZnTiO3", "space_group": "R-3", "property": "barrier to an ion's migration", "of": {"ion": "O", "charge": -2, "mechanism": "vacancy", "path": "the easiest"}, "method": {"name": "HSE06 in a supercell, on paths from nudged elastic bands in the learned potential PET-MAD", "program": "The DFT code, with UPET 0.3.1 and ASE 3.30 for the paths", "known_error": "In our tests on 21 barriers of charged defects in insulators, nearly all of them vacancies, HSE06 missed the measured one by 0.16 eV on average and was too low in 17, where r²SCAN missed by 0.13 eV."}, "notes": ["The barrier is the least energy, above the lowest form of one isolated vacancy, at which the hops that were found join into an endless path. The energy to make the vacancy, its binding to other defects, and zero-point motion are left out.", "The supercell has 80 atoms and repeats every 10.1 Å, with the crystal's lattice held. The vacancy is made by removing O²⁻, against a uniform background charge, so no polaron goes with it. The lattice is r²SCAN's, and HSE06's own could give another barrier. The potential has no notion of charge, so its own energies may be those of another charge.", "The potential's own values come from structures that the learned potential PET-MAD relaxed and DFT didn't. The potential was trained on r²SCAN, and has no notion of charge.", "HSE06 samples the supercell's whole zone with one special k-point.", "Fixed settings of the search for hops, unless a run says otherwise: BFGS relaxes the defect's forms to 0.015 eV/Å or for 150 steps, whichever comes first. A band starts with 5 to 9 images between its ends, and has springs of 1 eV/Å² and the improved tangent. FIRE moves it to 0.3 eV/Å or for 25 steps, and then, with its top image climbing and looser limits for the others, to 0.04 eV/Å or for 80 steps. A band that passes a resting place is split there. A top image that hasn't settled is then moved on its own, by BFGS. A hop is given up if its ends relax to other places, if over 0.12 eV/Å is left on its top image, or if an atom jumps over 2.2 Å between images. In a larger cell BFGS relaxes each form and saddle to 0.01 eV/Å or for 110 steps, with a saddle kept from moving along its band. Any band still running 120 minutes into the search is stopped, and so is any relaxation at 180 minutes.", "Fixed settings of DFT's correction of a hop: it takes up to 10 quasi-Newton steps, which start from the potential's force constants and move no atom over 0.2 Å. They end once the next is predicted to change the energy by under 0.02 eV, or 0.06 after the last that is allowed, and that change is added. A saddle whose first forces reach 0.15 eV/Å (rms) is also tested by a step off it, if any step is left. HSE06 takes its own such steps after the semilocal functional's, from that one's geometry and force constants wherever it has settled the cell.", "The remaining notes are on the crystal's structure and ground state.", "In a wide-gap oxide of Ti, V, Nb, Ta, Mo or W, the gap in r²SCAN is typically 0 to 15% below the measured edge of absorption, by our tests."], "caution": "Some of these results are doubtful; see the notes after them.", "structure": {"cell": {"a": 5.071, "c": 13.874}, "sites": [["Zn", "6c", 0, 0, 0.1395], ["Ti", "6c", 0, 0, 0.3542], ["O", "18f", 0.0163, 0.3702, 0.9209]], "relaxed_in": "r²SCAN", "starting_structure": "a calculated one from the Materials Project"}, "values": {"barrier_eV": 0.74, "path_crosses_the_crystal": "in the ab plane", "hops_calculated_in_DFT": [{"between": "two O sites", "length_Å": 2.61, "saddle_above_the_lowest_form_eV": 0.46}, {"between": "two O sites", "length_Å": 2.7, "direction": "in the ab plane", "saddle_above_the_lowest_form_eV": 0.74}], "neighbours_of_the_moving_ion": {"at_the_limiting_saddle": "1 Ti at 1.84 Å and 2 Zn at 1.97 to 2.04 Å", "nearest_other_atom_there": "O at 2.52 Å", "nearest_Ti_there_had_they_not_moved": "1.79 Å", "nearest_Ti_when_it_is_on_its_lattice_site": "2 at 1.87 to 2.09 Å"}, "by_the_learned_potential_alone": {"barrier_without_size_correction_eV": 0.93, "energies_along_the_limiting_hop_without_size_correction_eV": [0.0, 0.53, 0.93, 0.81, 0.58, 0.24, 0.01], "limiting_hop_bows_by_Å": 0.3}}, "ground_state": {"method": "r²SCAN", "program": "dft", "energy_above_hull_meV_per_atom": 9, "magnetic_order": "none"}, "notes_on_the_results": {"notes": ["The barrier isn't corrected for the strain between the defect and its periodic copies, which is often worth 0.1 eV. The potential's correction, from a cell of 320 atoms (14.9 Å), wasn't applied, since its energies, on structures that it relaxed and DFT didn't, shift there against each other by up to 0.08 eV, which for an anion's vacancy may come from a change of its charge in the potential, and not from strain. By a sum over point charges, the charge's interaction with its copies makes the barrier too high by about 0.6 eV divided by the static permittivity, which wasn't calculated.", "For comparison, r²SCAN by the DFT code puts the limiting saddle 0.75 eV above the same form of the vacancy, in the same supercell, where HSE06 has 0.74.", "On the vacancy as r²SCAN had relaxed it, HSE06 found forces of 0.29 eV/Å (rms), and took 1 step, which moved atoms by up to 0.03 Å. On the saddle as r²SCAN had relaxed it, HSE06 found forces of 0.29 eV/Å (rms), and took 1 step, which moved atoms by up to 0.04 Å.", "HSE06's barrier was sought only for the easiest path. In the semilocal functional, the easiest path takes 0.75 eV, and joining hops into one network in all three directions takes 1.33 eV, by a calculation that rests partly on structures which only the potential relaxed.", "In the supercell the potential has 0.93 eV for the saddle that limits its own easiest path, and on the same structures, with no atom moved, a second potential, PET-OMat, has 0.90 eV.", "The search follows a limited number of forms and hops, and can miss a lower path. Of 11 candidate hops, 7 were followed to a saddle.", "The remaining notes are on the crystal's structure and ground state.", "Only estimates put some other structures of this formula higher, so one may still be lower. They rest partly on a stored DFT result in the DFT code's r²SCAN, and partly on structures that a learned potential relaxed, and DFT didn't."]}, "run_times": {"this_property": ["HSE06 single point, 9 runs: from 4 s (10 atoms, 3×3×3 k-mesh) to 46 s (79 atoms, 1 k-point, charged cell) on 16 vCPUs (AMD EPYC), summing to 4.9 min.", "r²SCAN single point, 7 runs: from 2 s (10 atoms, 3×3×3 k-mesh) to 20 s (79 atoms, 1 k-point, charged cell) on 4 vCPUs (AMD EPYC), summing to 1.8 min.", "The learned potential PET-MAD, relaxations and nudged elastic bands for a vacancy's hops (79 atoms, at least 7 paths, minima and saddles relaxed again with 319 atoms): 4.0 min on 16 vCPUs (AMD EPYC).", "The learned potential PET-MAD, finite-difference Hessian to precondition DFT's steps, 3 runs (79 atoms): 58 s to 2.1 min each on 4 vCPUs, summing to 4.1 min.", "Together these used 2.8 vCPU-hours."]}}